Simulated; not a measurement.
{"formula": "K17Fe5O16", "space_group": "Cm", "property": "relaxed structure and formation energy", "method": {"name": "r²SCAN+U (U = 2.5 eV on Fe)", "program": "dft", "known_error": "On oxides and halides with a U in our tests, it missed measured formation enthalpies by 0.03 eV per atom and volumes by 1% on average. Its competing phases and elements may have used any of our builds. Put on one zero, their energies agreed within 0.13 meV per atom in nine of ten, but about one magnetic run in fifty ended in another state."}, "notes": ["A learned potential took the relaxation's first steps, and DFT finished it. No distortion of lower symmetry was looked for, except any that an order of spins or orbitals brings, so the crystal may be unstable against one.", "The hull is built from a list of measured and predicted phases of these elements, in the same method. Most of those were relaxed by a learned potential and then loosely by DFT, which in a few left the potential's cell as it was.", "The energies of the metals with a U, and of O₂, F₂ and Cl₂, each have a shift that is fitted to measured formation enthalpies.", "A label such as K1 counts that element's sites, in the structure's order.", "The formation energy is relative to bcc K, Fe's fitted energy and O₂'s fitted energy.", "Our list of phases has no other structure of this formula, so none was compared.", "In our tests on oxides, the gap in r²SCAN with a U missed measured ones by 0.5 eV on average, and was about as often too wide as too narrow.", "r²SCAN+U can choose the wrong magnetic order, or give one to a crystal that really has none."], "caution": "Some of these results are doubtful; see the notes after them.", "values": {"formation_energy_eV_per_atom": -1.629, "energy_above_hull_meV_per_atom": 0, "band_gap_eV": 2.48, "gap_is_direct": false, "least_direct_gap_eV": 2.49, "density_g_per_cm3": 2.84, "volume_Å3_per_atom": 18.44, "magnetic_order": "ferrimagnetic", "kind_of_order_is_decided_in_this_method": false, "net_moment_μB_per_formula_unit": 5.0, "dimensions_of_bonding": 3, "is_polar": true, "nearest_neighbours_Å": {"Fe–O": 1.87, "K–O": 2.55}, "neighbours": {"K1 and K9": "4 O at 2.66 to 2.86 Å [KO₄, with angles of 68 to 139°; more O from 3.41 Å]", "K2": "6 O at 2.61 to 3.17 Å and 2 Fe at 3.18 and 3.23 Å", "K3, K4, K7 and K8": "5 O at 2.63 to 2.96 Å", "K5": "6 O (5 at 2.72 to 3.13 and 1 at 3.52 Å), 4 K at 3.20 to 3.45 Å and 2 Fe at 3.24 and 3.37 Å", "K6": "4 O at 2.55 to 2.69 Å [KO₄, with angles of 69 to 131°]", "Fe1, Fe2 and Fe3": "4 O at 1.87 to 1.95 Å [FeO₄ tetrahedron, angles 107 to 114°]", "O1, O2 and O9": "1 Fe at 1.87 to 1.89 Å and 5 K at 2.55 to 2.88 Å", "O3": "2 Fe at 1.90 and 1.95 Å (160° apart) and 4 K (3 at 2.66 to 2.72 and 1 at 3.08 Å)", "O4": "1 Fe at 1.88 Å and 6 K (5 at 2.61 to 2.83 and 1 at 3.52 Å)", "O5, O6 and O7": "1 Fe at 1.87 to 1.89 Å and 6 K at 2.63 to 3.17 Å", "O8": "2 Fe at 1.91 and 1.92 Å (174° apart) and 4 K (2 at 2.68, 1 at 2.75 and 1 at 2.86 Å)"}, "shortest_distances_of_other_pairs_Å": {"K–K": 3.16, "Fe–Fe": 3.8}, "lowest_mixture_of_other_formulas": [{"formula": "K14Fe4O13", "space_group": "P2_1/c", "share_of_atoms": 0.952, "formation_energy_eV_per_atom": -1.622, "structure_is_from": "the Materials Project"}, {"formula": "K4Fe2O5", "space_group": "P2_1/c", "share_of_atoms": 0.048, "formation_energy_eV_per_atom": -1.716, "structure_is_from": "the Materials Project"}], "energy_above_that_mixture_meV_per_atom": -2}, "structure": {"cell": {"a": 6.699, "b": 35.842, "c": 6.687, "beta": 119.23}, "sites": [["K", "2a", 0, 0, 0], ["K", "4b", -0.0013, 0.1683, 0.0214], ["K", "4b", 0.0394, 0.4533, 0.4156], ["K", "4b", 0.041, 0.3607, 0.4316], ["K", "4b", 0.0556, 0.2666, 0.4256], ["K", "4b", 0.4405, 0.2256, 0.873], ["K", "4b", 0.4521, 0.1376, 0.8875], ["K", "4b", 0.4548, 0.0459, 0.8734], ["K", "4b", 0.4949, 0.4158, 0.2922], ["Fe", "2a", 0.9972, 0, 0.4901], ["Fe", "4b", 0.4966, 0.4107, 0.8029], ["Fe", "4b", 0.4959, 0.3212, 0.4993], ["O", "2a", 0.2669, 0, 0.4728], ["O", "2a", 0.73, 0, 0.206], ["O", "4b", -0.0008, 0.1286, 0.6126], ["O", "4b", 0.2262, 0.3151, 0.2172], ["O", "4b", 0.2282, 0.4074, 0.8219], ["O", "4b", 0.2629, 0.0926, 0.0876], ["O", "4b", 0.2644, 0.1866, 0.4796], ["O", "4b", 0.497, 0.457, 0.6585], ["O", "4b", 0.4959, 0.2869, 0.7132]], "relaxed_in": "r²SCAN+U (U = 2.5 eV on Fe)", "before_relaxation": {"source": "a calculated one from the Materials Project", "space_group": "Cm", "cell": {"a": 6.685, "b": 36.016, "c": 6.683, "beta": 119.3}, "sites": [["K", "2a", 0, 0, 0], ["K", "4b", 0.0008, 0.1683, 0.0248], ["K", "4b", 0.0425, 0.4533, 0.4184], ["K", "4b", 0.0453, 0.3606, 0.4362], ["K", "4b", 0.0571, 0.2666, 0.4276], ["K", "4b", 0.4437, 0.2256, 0.8755], ["K", "4b", 0.4525, 0.1378, 0.8906], ["K", "4b", 0.4547, 0.046, 0.8748], ["K", "4b", 0.4978, 0.4158, 0.2972], ["Fe", "2a", 0.9985, 0, 0.4912], ["Fe", "4b", 0.4984, 0.4104, 0.8075], ["Fe", "4b", 0.4986, 0.3206, 0.502], ["O", "2a", 0.2675, 0, 0.4735], ["O", "2a", 0.7315, 0, 0.2075], ["O", "4b", 0.0011, 0.1286, 0.6142], ["O", "4b", 0.2291, 0.3144, 0.2206], ["O", "4b", 0.2307, 0.4069, 0.8268], ["O", "4b", 0.2643, 0.0931, 0.0916], ["O", "4b", 0.2669, 0.187, 0.4825], ["O", "4b", 0.4984, 0.457, 0.6621], ["O", "4b", 0.499, 0.2868, 0.716]]}}, "notes_on_the_results": {"notes": ["Through their 4 O, Fe1 and Fe2 each share corners with 2 Fe (Fe–O–Fe 160 to 174°). Through its 4 O, Fe3 shares a corner with 1 Fe (Fe–O–Fe 160°). That count leaves out K.", "The relaxed crystal is itself among the listed phases, one from the Materials Project, and the Materials Project or the COD lists a sample in its space group.", "The magnetic order is undecided, since the lowest states are too close to rank with confidence.", "Occupations of the d shells' natural orbitals, out of 1 for each spin, with U = 2.5 eV on Fe: Fe1, majority 1.00 × 2, 0.99 × 3 and minority 0.24 × 2, 0.22, 0.15, 0.14; Fe2, majority 1.00 × 2, 0.99 × 3 and minority 0.24 × 2, 0.22, 0.15, 0.14; Fe3, majority 1.00 × 2, 0.99 × 3 and minority 0.24 × 2, 0.21, 0.14 × 2.", "The band gap is indirect, from a point near k = (0.17, 0.67, 0.11) to Γ. At their nearest, the two edges' k-points lie 0.28 Å⁻¹ apart. Both edges of the gap belong to the majority spin. The least direct gap within one spin lies at Γ. Here k is in the reciprocal axes of the conventional cell."]}, "run_times": {"relaxation_and_ground_state": ["The learned potential PET-OMat, first guess at the structure, which DFT may not use (38 atoms): 11 s on 4 vCPUs (Intel Xeon).", "r²SCAN+U single point, 39 runs: from 18 s (38 atoms, 20 k-points, light settings) to 1.9 min (76 atoms, 36 k-points, spin-polarised) on 16 vCPUs, summing to 26 min.", "r²SCAN+U relaxation, 3 runs (spin-polarised): from 52 s (38 atoms, 20 k-points, 5 steps) to 65 s (76 atoms, 8 k-points, 5 steps) on 16 vCPUs (AMD EPYC), summing to 3.0 min.", "r²SCAN+U single point with band energies, 2 runs (38 atoms, 72 k-points, spin-polarised): 2.0 min (bands at 42 k-points) and 2.2 min (bands at 37 k-points) on 16 vCPUs (AMD EPYC).", "Together these used 8.9 vCPU-hours."]}}